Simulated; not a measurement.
{"formula": "MgAu2(SO4)4", "space_group": "Fdd2", "property": "piezoelectric response", "method": {"name": "r²SCAN, from the Berry phases and stresses of strained cells, the Born charges and the vibrations at Γ, at 0 K", "program": "dft", "known_error": "In our tests of r²SCAN on three crystals like wurtzite, d₃₃ was 2 to 20% from the measured one, and a soft crystal's coefficients, or those whose electrons' and atoms' parts largely cancel, can be much further off."}, "notes": ["The coefficients are the independent ones of one domain, in Voigt's notation, with x along a and y in the plane of a and b. e is for a held strain, and d for a free crystal. Both change sign in the inverted crystal.", "The values leave out spin–orbit coupling.", "The remaining notes are on the crystal's structure and ground state.", "In our tests on compounds of Rh, Ir, Pd, Pt or Au with oxygen or a halogen, the gap in r²SCAN was typically 30 to 50% narrower than HSE06's, which may itself be too wide."], "values": {"largest_longitudinal_e_C_per_m2": 0.13, "largest_longitudinal_d_pC_per_N": 2.6, "largest_shear_d_pC_per_N": 4.2, "size_of_hydrostatic_d_pC_per_N": 0.2, "largest_longitudinal_g_mV_m_per_N": 44.8, "largest_thickness_coupling_k2_percent": 0.3, "largest_shear_thickness_coupling_k2_percent": 0.5, "largest_clamped_film_e31f_C_per_m2": 0.14, "largest_harvesting_figure_GPa": 0.32, "e_C_per_m2": {"e15": 0.06, "e24": -0.04, "e31": -0.07, "e32": -0.04, "e33": 0.13}, "d_pC_per_N": {"d15": 1.9, "d24": -3.3, "d31": -1.0, "d32": -1.8, "d33": 2.6}, "elastic_constants_GPa": {"C11": 142, "C12": 22.1, "C13": 40.5, "C22": 47.4, "C23": 25.3, "C33": 80.6, "C44": 12.7, "C55": 30.4, "C66": 22.7}}, "structure": {"cell": {"a": 14.515, "b": 16.761, "c": 10.364}, "sites": [["Mg", "8a", 0, 0, 0.0002], ["Au", "16b", 0.0946, 0.1222, 0.5499], ["S", "16b", 0.0565, 0.1272, 0.2594], ["S", "16b", 0.1122, 0.3798, 0.0949], ["O", "16b", 0.0283, 0.3257, 0.0711], ["O", "16b", 0.0298, 0.3228, 0.7782], ["O", "16b", 0.0492, 0.074, 0.1505], ["O", "16b", 0.0626, 0.0756, 0.8713], ["O", "16b", 0.0665, 0.0732, 0.3767], ["O", "16b", 0.0939, 0.4414, 0.1867], ["O", "16b", 0.1215, 0.1741, 0.7176], ["O", "16b", 0.1191, 0.434, 0.5034]], "relaxed_in": "r²SCAN", "starting_structure": "a calculated one from the Materials Project"}, "ground_state": {"method": "r²SCAN", "program": "dft", "energy_above_hull_meV_per_atom": 0, "magnetic_order": "none"}, "notes_on_the_results": {"notes": ["The longitudinal e is largest in size along c, at +0.13 C/m². Of that, +0.10 comes from the electrons with the atoms held, and +0.03 from the atoms' shifts.", "A plate's most nearly longitudinal thickness vibration has a coupling k² of up to 0.3%, with the plate's normal along c. Along it, the static permittivity with the cell held is 6.6, and the stiffness against stretching is 81 GPa. A shear thickness vibration's k² is up to 0.5%, with the normal along (x, y, z) = (0.00, 0.59, 0.81). Its motion is along (x, y, z) = (0.00, 0.91, −0.41), with an e of 0.06 C/m² in size and a stiffness at zero field of 16.7 GPa. The static permittivity along that normal is 5.6.", "In a film that its substrate holds in the plane, the transverse coefficient e₃₁,f, which is the charge on its faces for a stretch in the plane, is up to 0.14 C/m² in size, with the film's normal along c. With that normal, e₃₁,f is −0.14 C/m² for a stretch along (x, y, z) = (1.00, 0.00, 0.00), against −0.08 for one across that. Of the −0.14, −0.05 comes from the electrons with the atoms held, and −0.09 from the atoms' shifts, to which the vibration at 260 cm⁻¹ (44% O, 41% Mg and 12% S, by kinetic energy) gives −0.50. The harvesting figure e₃₁,f²/ε is up to 0.32 GPa, with the normal along c, where the film's relative permittivity is 6.6.", "In size, the largest longitudinal d is 2.6 pC/N, along c. The largest voltage coefficient g of a plate with electrodes on its faces, which is d over the free crystal's permittivity, both along its normal, is 44.8 mV m/N, along c. The largest shear coefficient of any cut is 4.2 pC/N in size, with the field along (x, y, z) = (0.00, 0.51, 0.86), and the shear in a plane that contains the field. The hydrostatic coefficient, which is the polarisation that an equal pressure on all sides gives, is 0.2 pC/N in size. For a field along the polar axis, in whichever sense gives the larger result, the least of the three principal strain coefficients is −1.8 pC/N."]}, "run_times": {"this_property": ["r²SCAN DFPT Γ-point phonons, permittivity and Born charges with their ground state (46 atoms, 3×3×3 k-mesh, further k-points of its own for the field's response): 3.6 min on 16 vCPUs (AMD EPYC).", "r²SCAN single point with Berry-phase polarisation (46 atoms, 3×3×3 k-mesh): 76 s on 4 vCPUs (Intel Xeon).", "r²SCAN single point with Berry-phase polarisation, 6 runs (46 atoms, 3×3×3 k-mesh): 13 to 57 s each on 16 vCPUs, summing to 2.7 min.", "Together these used 1.8 vCPU-hours."]}}